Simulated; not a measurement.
{"formula": "ScIr4B4", "space_group": "P4_2/nmc", "property": "electric field gradients and quadrupole couplings", "method": {"name": "r²SCAN", "program": "dft", "known_error": "These runs use's own PAW data, which differ from the ground state's."}, "notes": ["The gradients are for atoms at rest. Vzz is the tensor's principal value of largest size. A coupling is the size of eQVzz/h, for the isotope's tabulated quadrupole moment Q (Stone, IAEA, INDC(NDS)-0833, 2021).", "Spin–orbit coupling is left out, which can move the gradients at and beside Ir. In our tests it moved some heavy elements' by next to nothing, and Bi's in Bi₂Se₃ by over half."], "caution": "Some of these results are doubtful; see the notes after them.", "values": {"sites": {"Sc": {"Vzz_1e21_V_per_m2": -4.36, "asymmetry": 0.0, "isotope": "45Sc", "quadrupole_coupling_size_MHz": 23.2, "highest_NQR_line_MHz": 4.98}, "Ir": {"Vzz_1e21_V_per_m2": -9.69, "asymmetry": 0.97, "Vzz_axis": "at 54° to its shortest bond (to B)", "isotope": "191Ir", "quadrupole_coupling_size_MHz": 191, "highest_NQR_line_MHz": 109}, "B": {"Vzz_1e21_V_per_m2": 0.52, "asymmetry": 0.62, "isotope": "11B", "quadrupole_coupling_size_MHz": 0.508, "highest_NQR_line_MHz": 0.27}}}, "structure": {"origin_choice": 2, "cell": {"a": 5.344, "c": 7.303}, "sites": [["Sc", "2a", 0.75, 0.25, 0.75], ["Ir", "8g", 0.25, 0.5018, 0.6019], ["B", "8g", 0.25, 0.0765, 0.9009]], "relaxed_in": "r²SCAN", "starting_structure": "a calculated one from the Alexandria database"}, "ground_state": {"method": "r²SCAN", "program": "dft", "energy_above_hull_meV_per_atom": 91, "magnetic_order": "none"}, "notes_on_the_results": {"notes": ["By Löwdin's projections in the DFT code, Ir's d orbitals hold 7.86 electrons, and dxy + dx²−y² − (dxz + dyz)/2 − dz² is +0.05, with z along the axis of Vzz. These counts move charge from anions to cations, so they compare only between sites with like neighbours, and to about 0.03 electron. A positive imbalance makes Vzz more positive, but uneven p orbitals, which aren't counted, often outweigh it.", "The gradient at Ir is less sure than the known error says.", "At Sc and B, a coarser mesh of k-points may change the gradient by up to a quarter, or by 0.04 × 10²¹ V/m² where it is small.", "Where the asymmetry is near 1, Vzz's sign and axis say little.", "The remaining notes are on the crystal's structure and ground state.", "Another structure of this formula, one built by analogy with a form of YIr₄B₄, in space group P4_2/n, lies 27 meV per atom below the crystal."]}, "run_times": {"this_property": ["r²SCAN single point with electric field gradients (18 atoms, 864 k-points): 50 s on 4 vCPUs (Intel Xeon).", "r²SCAN single point with electric field gradients on a coarser k-mesh as a check (18 atoms, 567 k-points): 45 s on 4 vCPUs (Intel Xeon).", "r²SCAN single point (18 atoms, 567 k-points): 26 s on 16 vCPUs (Intel Xeon).", "Together these used 13 vCPU-minutes."]}}